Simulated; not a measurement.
{"formula": "La6RhAl2", "space_group": "P-62m", "property": "Bader charges", "method": {"name": "r²SCAN, with Bader's analysis of the density", "program": "our DFT code", "known_error": "In our tests on over 100 crystals, our DFT code's and VASP's mean charges of an element differed by 0.01 e in the median, and by about 0.3 e at most, in perchlorates, where our DFT code's match a calculation with all the electrons."}, "notes": ["A Bader charge is not an oxidation state: in a salt it's usually smaller, and in an alloy it also counts how the atoms share the space.", "Our own script averages the atoms' charges, and gives any maximum of the density on a bond between two like atoms of a non-metal or metalloid to those atoms.", "Electrons between the atoms, as in an electride, count as an atom's unless the density has a maximum there."], "caution": "The crystal's structure or ground state is in some doubt; see the notes after the results.", "values": {"mean_charges_e": {"La": 0.8, "Rh": -1.85, "Al": -1.46}, "mean_basin_volumes_Å3": {"La": 28.7, "Rh": 28.8, "Al": 35.0}}, "structure": {"cell": {"a": 8.942, "c": 3.917}, "sites": [["La", "3f", 0.4069, 0, 0], ["La", "3g", 0.7574, 0, 0.5], ["Rh", "1a", 0, 0, 0], ["Al", "2d", "1/3", "2/3", 0.5]], "relaxed_in": "r²SCAN", "starting_structure": "a calculated one from the Alexandria database"}, "ground_state": {"method": "r²SCAN", "program": "our DFT code", "energy_above_hull_meV_per_atom": 60, "magnetic_order": "antiferromagnetic"}, "notes_on_the_results": {"notes": ["The remaining notes are on the crystal's structure and ground state.", "Only some starts reach its moments, and DFT often gives such a metal moments that the real one lacks, so this one's may not be real.", "In its magnetic order, a distortion shifts atoms by up to 0.02 Å, which is averaged out in the structure that is given."]}, "run_times": {"this_property": ["Our DFT code, r²SCAN single point with Bader charges, 2 runs (18 atoms, 234 k-points, spin-polarised): 3.7 to 3.9 min each on 16 vCPUs (AMD EPYC)."]}}